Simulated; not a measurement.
{"formula": "Ni5CuSi3", "space_group": "P6_3/mcm", "property": "orbital make-up of the electronic states", "method": {"name": "r²SCAN, with Löwdin's projections of the states", "program": "our DFT code", "known_error": "In our tests on 61 crystals, our DFT code and VASP agreed within 0.05 eV on a centre and 1 point on a share nine times in ten, but another choice of orbitals often changes a share by 10 to 60% of itself, and typically moves a centre by 0.1 eV, or by 0.3 for an early metal's d and 0.7 for a metal's p."}, "notes": ["Our DFT code projects the states on free atoms' orbitals, made orthogonal by Löwdin's method, and our own script averages over energy, so counts and shares are approximate.", "A shell's centre is the mean energy of the middle 80% of its filled states, over all its element's atoms, and its marks are the means around their 10% and 90% points. Its count includes its share of the bonds, so a formally empty shell has one too.", "Energies are from the Fermi level, and states are counted down to −12 eV, or −17 for Si 3p. A shell may have gaps between its marks, so its centre is a mean and needn't be a level. Weight in a distant band can pull a mark far out, and the centre too.", "Densities of states are of both spins, and are converged to about 5%, except beside narrow peaks and in dips. Those at the Fermi level are averaged over about 0.1 eV, so beside a steep edge they take in its tail.", "The rest of the states lies in shells that aren't named, such as most elements' outer s, or in no orbital, as between the atoms. Most metals' empty p shells aren't projected on, so their neighbours' counts and shares take in part of that weight."], "values": {"filled_shells": {"Ni 3d": {"electrons_per_atom": 8.9, "centre_eV": -2.47, "lower_mark_eV": -4.7, "upper_mark_eV": -1.0}, "Cu 3d": {"electrons_per_atom": 9.7, "centre_eV": -3.69, "lower_mark_eV": -5.3, "upper_mark_eV": -2.2}, "Si 3p": {"electrons_per_atom": 3.1, "centre_eV": -5.01, "lower_mark_eV": -8.2, "upper_mark_eV": -1.6}}, "states_at_the_fermi_level_per_eV_per_atom": 0.39, "mean_states_per_eV_per_atom_in_ranges_from_the_fermi_level": {"−1.5 to 0 eV": 0.79, "−0.3 to 0 eV": 0.5, "0 to 0.3 eV": 0.32, "0 to 1.5 eV": 0.27}, "shares_at_the_fermi_level_percent": {"Ni 3d": 66, "Si 3p": 21, "Cu 3d": 2, "the rest": 11}, "states_at_the_fermi_level_per_eV_per_atom_of_its_element": {"Ni 3d": 0.46, "Cu 3d": 0.084, "Si 3p": 0.24}}, "structure": {"cell": {"a": 6.753, "c": 4.927}, "sites": [["Ni", "4d", "1/3", "2/3", 0], ["Ni", "6g", 0.3159, 0, 0.25], ["Cu", "2b", 0, 0, 0], ["Si", "6g", 0.6455, 0, 0.25]], "relaxed_in": "r²SCAN", "starting_structure": "a calculated one from the Alexandria database"}, "ground_state": {"method": "r²SCAN", "program": "our DFT code", "energy_above_hull_meV_per_atom": 37, "magnetic_order": "none"}, "notes_on_the_results": {"notes": ["Within 1.5 eV of the Fermi level the density of states, per eV and atom and averaged over about 0.1 eV, is highest (2.35) at the lower end of that range. Within 1.5 eV of the Fermi level it is lowest (0.18) at +0.85 eV."]}, "run_times": {"this_property": ["Our DFT code, r²SCAN single point with density of states (18 atoms, 252 k-points, 1,573-point k-mesh for the density of states): 23 s on 16 vCPUs (AMD EPYC)."]}}